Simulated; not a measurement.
{"formula": "SrNpN3", "space_group": "C2/m", "property": "lattice thermal conductivity", "of": {"temperature_K": 300}, "method": {"name": "harmonic phonons by finite displacements in r²SCAN", "program": "Our DFT code for the forces and phonopy 4.13 for the interpolation, with our own scripts for the force constants and sums", "known_error": "In our tests of r²SCAN, 11 of 136 crystals with a measured structure had an imaginary mode, and in 7 crystals whose lowest mode was at 20i to 73i cm⁻¹, VASP's lay within 9 cm⁻¹ of it."}, "notes": ["The vibrations are calculated without spin–orbit coupling, which can shift them with such heavy atoms.", "We haven't tested the vibrations of any compound of Np, Pu, Am or Cm against measurement.", "The remaining notes are on the crystal's structure and ground state.", "The ground state's two gaps alone don't show whether spin–orbit coupling has inverted the bands.", "With spin–orbit coupling a gap in r²SCAN is usually too narrow, unless the bands are inverted, so it needn't be nearer the real one than the gap without."], "caution": "Some of these results are doubtful; see the notes after them.", "values": {"conductivity_W_per_m_K": null}, "structure": {"cell": {"a": 10.182, "b": 5.916, "c": 5.962, "beta": 124.17}, "sites": [["Sr", "4i", 0.2479, 0, 0.7425], ["Np", "2a", 0, 0, 0], ["Np", "2d", 0, 0.5, 0.5], ["N", "4i", 0.219, 0, 0.1649], ["N", "8j", 0.0292, 0.2645, 0.2956]], "relaxed_in": "r²SCAN", "starting_structure": "a calculated one from the Alexandria database"}, "ground_state": {"method": "r²SCAN", "program": "our DFT code", "energy_above_hull_meV_per_atom": 16, "magnetic_order": "none"}, "notes_on_the_results": {"notes": ["No conductivity was calculated, since the Boltzmann equation needs every phonon to be real.", "There are imaginary modes at 2 of the 6 wavevectors that were calculated. The lowest calculated mode is 106i cm⁻¹ at Γ. It has 100% of its kinetic energy on N. N moves furthest. So the crystal would distort at 0 K, unless zero-point motion prevents it. Heat can make such a structure stable, which harmonic phonons can't show.", "The remaining notes are on the crystal's structure and ground state.", "In r²SCAN, a gap as narrow as this crystal's is often half the real one, or less."]}, "run_times": {"this_property": ["Our DFT code, r²SCAN single point (10 atoms, 384 k-points): 56 s on 4 vCPUs (Intel Xeon).", "Our DFT code, r²SCAN single point, 84 runs: from 20 s (10 atoms, 384 k-points) to 3.1 min (20 atoms, 192 k-points) on 16 vCPUs, summing to 2.2 h.", "Our DFT code, r²SCAN DFPT permittivity and Born charges with their ground state (10 atoms, 294 k-points, 1,440-point k-mesh for the field's response in a reduced basis, 2,352-point k-mesh for the sum of the electric susceptibility): 6.7 min on 16 vCPUs (Intel Xeon).", "phonopy, phonon spectrum and thermal properties from given force constants (10 atoms): 3 s on 4 vCPUs (AMD EPYC).", "phonopy, phonon density of states from given force constants (10 atoms): 2 s on 4 vCPUs (AMD EPYC).", "Together these used 36 vCPU-hours."]}}